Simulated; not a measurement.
{"formula": "LiBiUS4", "space_group": "Imma", "property": "orbital make-up of the electronic states", "method": {"name": "r²SCAN+rVV10, with Löwdin's projections of the states", "program": "our DFT code", "known_error": "In our tests on 61 crystals, our DFT code and VASP agreed within 0.05 eV on a centre and 1 point on a share nine times in ten, but another choice of orbitals often changes a share by 10 to 60% of itself, and typically moves a centre by 0.1 eV, or by 0.3 for an early metal's d and 0.7 for a metal's p."}, "notes": ["Our DFT code projects the states on free atoms' orbitals, made orthogonal by Löwdin's method, and our own script averages over energy, so counts and shares are approximate.", "A shell's centre is the mean energy of the middle 80% of its filled states, over all its element's atoms, and its marks are the means around their 10% and 90% points. Its count includes its share of the bonds, so a formally empty shell has one too.", "Energies are from the valence-band top, and states are counted down to −12 eV, or −17 for Bi 6s, Bi 6p, U 6d and S 3p. A shell may have gaps between its marks, so its centre is a mean and needn't be a level. Weight in a distant band can pull a mark far out, and the centre too.", "In reality the 5f states of U are much changed by spin–orbit coupling and by correlation, which are left out, so their figures are only a rough guide.", "The shares of the highest filled and the lowest empty state are means over any states that are degenerate with them. Those within 0.3 eV can differ, since a flatter band nearby can outweigh that state.", "The rest of the states lies in shells that aren't named, such as most elements' outer s, or in no orbital, as between the atoms. Most metals' empty p shells aren't projected on, so their neighbours' counts and shares take in part of that weight.", "The d shell of U is wide enough to take in part of the neighbours' states, so its weight in the filled states can be too high.", "These states are calculated without spin–orbit coupling, which would split Bi 6p.", "The remaining notes are on the crystal's structure and ground state.", "A partly filled 5f shell has several states in r²SCAN, and a calculation can end in one that is up to 0.1 eV per atom above the lowest, with another gap and another ranking of the magnetic orders.", "The ground state's moments on uranium are the spins alone, without the orbital moments that spin–orbit coupling brings. The real moments on uranium, and their order, may be quite different, or they may vanish.", "r²SCAN puts the filled 5f levels of uranium too high and the empty ones too low, so the real gap may be much wider than r²SCAN's.", "With spin–orbit coupling a gap in r²SCAN+rVV10 is usually too narrow, so it needn't be nearer the real one than the gap without.", "r²SCAN+rVV10 can choose the wrong magnetic order, or give one to a crystal that really has none."], "values": {"filled_shells": {"Bi 6s": {"electrons_per_atom": 2.0, "centre_eV": -10.46, "lower_mark_eV": -14.1, "upper_mark_eV": -2.4}, "Bi 6p": {"electrons_per_atom": 2.1, "centre_eV": null, "lower_mark_eV": null, "upper_mark_eV": -3.2}, "U 6d": {"electrons_per_atom": 2.3, "centre_eV": null, "lower_mark_eV": null, "upper_mark_eV": -2.2}, "U 5f": {"electrons_per_atom": 2.9, "centre_eV": -0.95, "lower_mark_eV": -2.7, "upper_mark_eV": -0.2}, "S 3p": {"electrons_per_atom": 4.6, "centre_eV": -3.0, "lower_mark_eV": -4.6, "upper_mark_eV": -1.9}}, "shares_within_0.3_eV_of_the_valence_band_top_percent": {"U 5f": 87, "S 3p": 10, "U 6d": 1, "Bi 6p": 1, "the rest": 1}, "shares_within_0.3_eV_of_the_conduction_band_bottom_percent": {"U 5f": 81, "S 3p": 13, "Bi 6p": 2, "U 6d": 2, "the rest": 3}, "shares_of_the_highest_filled_state_percent": {"U 5f": 85, "S 3p": 15, "the rest": 1}, "shares_of_the_lowest_empty_state_percent": {"U 5f": 86, "S 3p": 9, "Bi 6p": 1, "the rest": 4}}, "structure": {"cell": {"a": 8.119, "b": 7.902, "c": 11.264}, "sites": [["Li", "4e", 0, 0.25, 0.6226], ["Bi", "4a", 0, 0, 0], ["U", "4c", 0.25, 0.25, 0.25], ["S", "8h", 0, 0.0179, 0.249], ["S", "8i", 0.2457, 0.25, 0.0117]], "relaxed_in": "r²SCAN+rVV10", "starting_structure": "a calculated one from the Alexandria database"}, "ground_state": {"method": "r²SCAN+rVV10", "program": "our DFT code", "energy_above_hull_meV_per_atom": 27, "magnetic_order": "antiferromagnetic"}, "notes_on_the_results": {"notes": ["Part of Bi 6p lies far down, among the s bands, which pull its lower mark down to −12.5 eV, and can pull its centre too, which comes out at −5.14 eV, so neither is given as a value.", "Part of U 6d lies far down, among the s bands, which pull its lower mark down to −13.1 eV, and can pull its centre too, which comes out at −5.22 eV, so neither is given as a value."]}, "run_times": {"this_property": ["Our DFT code, r²SCAN+rVV10 single point with density of states (28 atoms, 5×5×5 k-mesh, 9×9×9 k-mesh for the density of states, spin-polarised): 43 min on 16 vCPUs (Intel Xeon)."]}}